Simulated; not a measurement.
{"formula": "Ta4AlC3", "space_group": "P6_3/mmc", "property": "the optical frequencies, with the atoms that move in each", "method": {"name": "lattice dynamics at Γ, starting from the crystal as relaxed in PBEsol", "program": "our DFT code", "run_in": "PBEsol", "as_run": ["Our DFT code calculated the vibrations at Γ by perturbation theory in PBEsol, for the relaxed crystal."], "in_general": "The harmonic frequencies at the zone centre of the primitive cell are calculated in the ground state's own method and magnetic order, for a metal or an insulator. They leave out the longitudinal shift, anharmonicity and the rest of the zone, so they can't show that a crystal is stable. Against 15 or more crystals' measurements, r²SCAN's and HSE06's highest frequency was typically 2 or 3% off, more if soft. Our DFT code gives the force constants, or VASP the forces on displaced atoms, from which our own scripts take them. The scripts impose the crystal's symmetry and the acoustic sum rule, and find the modes.", "caveats": ["Two forms have this group. This is α, of the Ti₄AlN₃ type, and β is calculated apart."]}, "notes": ["Our DFT code calculated the vibrations at Γ by perturbation theory in PBEsol, for the relaxed crystal."], "values": {"lowest_optical_vibration_at_Γ_in_cm⁻¹": 41, "highest_vibration_at_Γ_without_the_longitudinal_shift_in_cm⁻¹": 692}, "structure": {"cell": {"a": 3.111, "c": 24.066}, "sites": [["Ta", "4e", 0, 0, 0.1572], ["Ta", "4f", "1/3", "2/3", 0.0551], ["Al", "2c", "1/3", "2/3", 0.25], ["C", "2a", 0, 0, 0], ["C", "4f", "1/3", "2/3", 0.608]], "relaxed_in": "PBEsol", "starting_structure": "a measured one from the Crystallography Open Database"}, "notes_on_the_results": {"notes": ["Optical vibrations at Γ in cm⁻¹, each with the element that has the largest share of its kinetic energy: 41 (×2, 95% Ta), 60 (95% Ta), 67 (×2, 91% Ta), 83 (×2, 97% Ta), 101 (91% Ta), 122 (×2, 92% Ta), 129 (×2, 95% Ta), 130 (×2, 99% Ta), 130 (97% Ta), 135 (×2, 100% Ta), 178 (×2, 89% Al), 178 (×2, 89% Al), 179 (95% Ta), 192 (100% Ta), 209 (97% Ta), 215 (100% Ta), 336 (92% Al), 337 (91% Al), 566 (×2, 97% C), 566 (×2, 97% C), 620 (95% C), 620 (95% C), 659 (×2, 98% C), 662 (×2, 97% C), 662 (×2, 98% C), 663 (97% C), 663 (97% C), 664 (×2, 97% C), 690 (100% C), 692 (100% C).", "Each element's frequency in cm⁻¹, if one of its atoms moved in every primitive cell, all in step, with the other atoms held, as a root mean square over sites and directions: Ta 153, Al 234 and C 633. That leaves out the forces between an atom and its own copies, the nearest 3.1 Å away, so an atom that moved alone could be far faster. The root mean square of all the frequencies at Γ, with the three acoustic ones as zero, is 411 cm⁻¹."]}, "run_times": {"this_calculation": ["Our DFT code, PBEsol DFPT Γ-point phonons with their ground state (16 atoms, 512 k-points): 2.1 min on 16 vCPUs (AMD EPYC)."]}}